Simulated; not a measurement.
{"material": "Fm-3m Ni(100) on Pm-3m YbIn(100)", "family": "joints between two conductors", "design": {"substrate": "YbIn", "film": "Ni", "fit": 1}, "method": "Our DFT code. r²SCAN+rVV10 with PAW at 480 eV and a dipole correction, on two stoichiometric slabs that meet at one interface, in vacuum. Each slab is about 12 Å thick. The learned potential PET-MAD, with D3, thins the strained film, relaxes each slab's far face, and searches the placings of a few stored endings. It moves a magnetic metal, and some other magnets, only as a whole, and those thin as a usual metal does. For up to three pairs of endings, DFT then relaxes up to 6 Å on each side of the interface, with the rest of the film rigid, and the same atoms of each slab alone. The values are those of the pair with the highest work of separation less the cost of its two cuts, which is the potential's less what the bare slabs gain in DFT. The crystals were relaxed once beforehand in VASP's r²SCAN+rVV10, and PET-MAD ranked their faces.", "check_against_measurements": {"summary": "The works were compared with published values for 30 pairs. The 6 pairs of solid elements, whose values rest on estimated surface energies, were 0.27 J/m² off (root mean square), but the 24 of a metal on a carbide, nitride or boride, mostly measured as liquid drops and then raised by 28% (the median by which the solid metals' calculated surface energies exceed their liquids' measured surface tensions), were 1.3 J/m² too high on average, and their differences hardly beat predicting none (1.15 against 1.26 J/m²). The work functions of 41 faces, nearly all of elements, were 0.31 eV off, and 0.11 eV too low on average. Works between other compounds, and the distance, are unchecked. About a fifth of the library was added after this comparison: most of its magnets, ordered alloys and semimetals, every crystal of over 24 atoms, and those with Pr, Nd or a noble gas.", "properties": {"work of separation": {"bar": "missed, with an error in a change of 1.18 J/m², against a bar of 0.45 and 1.44 for predicting no change", "least_change_taken_as_resolved": "1.45 J/m²"}, "contact potential": {"bar": "missed, with an error in a change of 0.41 eV, against a bar of 0.30 and 0.82 for predicting no change", "least_change_taken_as_resolved": "0.45 eV"}}}, "no_result": "The electrons did not reach self-consistency.", "run_times": ["structure search with the learned potential PET-MAD and D3 (51 atoms): 81 s on 16 vCPUs (AMD EPYC).", "a step, with no result, 2 runs: 3,855 to 5,416 s each on 16 vCPUs (AMD EPYC).", "r²SCAN+rVV10 relaxation of a slab in our DFT code (35 atoms): 254 s on 16 vCPUs (AMD EPYC).", "r²SCAN+rVV10 relaxation of a slab in our DFT code, 2 runs (16 atoms): 92 to 100 s each on 16 vCPUs (AMD EPYC)."]}